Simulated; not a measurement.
{"formula": "MgCuAs", "space_group": "P4/nmm", "property": "point defect", "of": {"defect": "interstitial Mg"}, "method": {"name": "r²SCAN supercell at one k-point, searched from several starting structures in PBEsol, corrected for its size, and set against HSE06's band edges", "program": "VASP 6.6.1, with our DFT code for the band edges and the permittivity, and pydefect 0.10.1 for the correction"}, "notes": ["Charges from +2 to 0 were calculated, in a supercell of 48 atoms whose images lie 10.1 Å apart. There, at one mean-value k-point, away from Γ, VASP relaxed nine defect structures with PBEsol, and then, with r²SCAN, the best at each charge that the defect held. A relaxation stops, often at its first step in the second functional, once it is predicted to gain under 4 meV more in the first or 8 meV in the second, and that gain is counted. One that runs out of steps may have up to 50 meV left. The size correction (after Kumagai and Oba) uses a static permittivity of 22 to 26 by axis, from our DFT code's perturbation theory with r²SCAN. That functional gives this crystal a direct gap of only 0.12 eV, so the permittivity is a rough one, from a coarse k-mesh that avoids the points of high symmetry.", "Aligned by the mean electrostatic potential, HSE06's valence-band top lies 0.32 eV below r²SCAN's, and its conduction-band bottom 0.18 eV below r²SCAN's, whose gap is 0.10 eV with the supercell's settings. Unless it is said below, a deep level stays put while those edges move, so its depth changes by that edge's shift.", "Only its likeliest places were calculated, so a lower one may have been missed. Only the nearest neighbours are listed, so longer bonds may be left out.", "The remaining notes are on the crystal's structure and ground state.", "A real form can lie above another if it is made at high pressure or temperature. DFT can also misrank two forms, as r²SCAN puts rutile above anatase, and hcp Co above bcc."], "caution": "The crystal's structure or ground state is in some doubt; see the notes after the results.", "structure": {"origin_choice": 2, "cell": {"a": 3.961, "c": 6.266}, "sites": [["Mg", "2c", 0.25, 0.25, 0.3209], ["Cu", "2a", 0.75, 0.25, 0], ["As", "2c", 0.25, 0.25, 0.7466]], "relaxed_in": "r²SCAN", "starting_structure": "a calculated one from the Materials Project"}, "values": {"host_band_gap_eV": 0.23, "stable_charges": [2, 1, 0], "further_charges_may_be_stable": true, "transition_levels": [{"charges": "+2/+1", "above_valence_band_eV": 0.18, "below_conduction_band_eV": 0.05, "kind": "shallow donor"}, {"charges": "+1/0", "above_valence_band_eV": 0.22, "below_conduction_band_eV": 0.01, "kind": "shallow donor"}], "formation_energy_with_fermi_level_at_valence_band_top_eV": {"+2": 2.61, "+1": 2.79, "0": 3.01}, "formation_energy_with_fermi_level_in_mid_gap_eV": 2.84, "growth_for_these_energies": {"favours_the_defect": "most", "chemical_potentials_from_elements_at_0_K_eV": {"Mg": -1.28}, "in_equilibrium_with": ["the phases into which the crystal would decompose, in its place", "solid Mg₃As₂ from the Materials Project", "solid MgAs₄ from the Materials Project"]}}, "ground_state": {"method": "r²SCAN", "program": "our DFT code", "energy_above_hull_meV_per_atom": 22, "magnetic_order": "none"}, "notes_on_the_results": {"notes": ["The level (+2/+1) is shallow: no deeper state of its electron was found by a search that began in PBEsol, and a hydrogen-like model with a calculated band mass of 0.5 free-electron masses binds it by roughly 0.046 eV. The level (+1/0) is shallow: no deeper state of its electron was found by a search that began in PBEsol, and a hydrogen-like model with a calculated band mass of 0.5 free-electron masses binds it by roughly 0.011 eV.", "At a charge of +2, it has 4 As at 2.55 Å, 5 Cu at 2.80 to 3.04 Å and 4 Mg at 3.02 to 3.07 Å, and one Cu atom has moved 3.1 Å away from it.", "These energies put the crystal 22 meV per atom above its competing phases of other formulas, which is within the functional's error, so it is taken as level with them, which narrows the chemical potentials' range or fixes them. From its element at 0 K, whatever else that would form, it costs 1.28 eV less.", "No run was made at a negative charge, since the search stops where PBEsol shows no level of the defect's own for more electrons, so such a state isn't ruled out. At a charge of +2, two of the structures began with this Mg exchanged with a nearby Cu. Low-lying results were relaxed at neighbouring charges too. The promising ones were relaxed with r²SCAN too, and were to count only where they lay over 0.05 eV below the best other structure. In VASP's runs with r²SCAN, those led to a lower structure than the rest of the search did, by 1.34 eV at +2. At +2 this Mg has taken the place of one Cu, and lies 0.09 Å from that site. So the defect is there really Mg on Cu's site, with an interstitial Cu 3.04 Å away. At +2 that Cu has 4 As at 2.48 to 2.54 Å and 4 Mg at 2.56 Å. No barrier between the forms was calculated, so a higher one may persist, with other levels. With a shallow or a trapped carrier, the defect keeps the form that it has at the charge which binds that carrier. The distortions that might trap a carrier at +2 were sought only on the Mg and the atoms nearest it, which needn't include the displaced Cu. Once this Mg has the site of one Cu, and that atom lies about 3.2 Å away or more, the two are taken as separate defects, and aren't counted here. Those may together cost less.", "Where this defect's charge is +2, an atom has left its site, or a carrier lies some way off, so the defect has no clear centre. The size correction's point charge is then put at whichever of several places, among the defect's parts, makes the correction largest. One point charge describes so extended a defect only roughly, so that energy and its levels are less sure.", "The remaining notes are on the crystal's structure and ground state.", "Another structure of this formula, in space group Pnma, lies 7 meV per atom below the crystal.", "In r²SCAN, a gap as narrow as this crystal's is often half the real one, or less."], "on_the_method": {"known_error": "This sort of defect wasn't checked systematically, but donors' levels deeper than 0.1 eV were 0.4 eV from measured ones on average, and anion vacancies' 0.6 eV; formation energies were 0.5 eV off for Schottky and Frenkel pairs, nearly all in halides, and a like calculation of neutral oxygen vacancies was 0.8 eV off."}}, "run_times": {"this_property": ["Our DFT code, r²SCAN single point (6 atoms, 96 k-points): 6 s on 4 vCPUs (AMD EPYC).", "Our DFT code, HSE06 single point with band energies, 2 runs (6 atoms, 245 k-points, bands at 5 k-points): 74 s to 1.7 min each on 16 vCPUs (AMD EPYC).", "Our DFT code, r²SCAN single point with band energies (6 atoms, 216 k-points, bands at 4 k-points): 7 s on 4 vCPUs (AMD EPYC).", "Our DFT code, r²SCAN DFPT permittivity and Born charges with their ground state (6 atoms, 108 k-points): 3.4 min on 4 vCPUs (AMD EPYC).", "Our DFT code, r²SCAN DFPT Γ-point phonons with their ground state (6 atoms, 108 k-points): 4.2 min on 4 vCPUs (AMD EPYC).", "pydefect, finite-size charge corrections, 9 runs: 2 to 4 s each on 4 vCPUs (AMD EPYC), summing to 23 s.", "Its runs, timed or not, include those on the perfect crystal, and any on an element, but not those behind its hull of competing phases."]}}